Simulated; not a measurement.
{"formula": "GaCrCl2F", "space_group": "P4/mmm", "property": "band gap", "method": {"name": "HSE06, without phonons or spin–orbit coupling", "program": "dft", "known_error": "In our tests on 44 magnetic insulators of 3d metals, HSE06 missed the measured gap, mostly an edge of absorption, by 0.7 eV on average, and was usually too wide."}, "notes": ["Whether the gap is direct is judged in the zone of the magnetic cell, which is twice as large as the crystal's primitive cell and folds its bands.", "The remaining notes are on the crystal's structure and ground state.", "r²SCAN+U can choose the wrong magnetic order, or give one to a crystal that really has none."], "caution": "The crystal's structure or ground state is in some doubt; see the notes after the results.", "structure": {"cell": {"a": 5.131, "c": 3.884}, "sites": [["Ga", "1a", 0, 0, 0], ["Cr", "1d", 0.5, 0.5, 0.5], ["Cl", "2e", 0, 0.5, 0.5], ["F", "1c", 0.5, 0.5, 0]], "relaxed_in": "r²SCAN+U (U = 1 eV on Cr)", "starting_structure": "a calculated one from the Alexandria database"}, "values": {"band_gap_eV": 1.66, "gap_type": "indirect", "least_direct_gap_eV": 2.92, "sizes_of_the_largest_moments_within_atomic_spheres_μB": {"Cr": 3.05}}, "ground_state": {"method": "r²SCAN+U", "program": "dft", "energy_above_hull_meV_per_atom": 115, "band_gap_eV": 0.74, "magnetic_order": "antiferromagnetic", "kind_of_order_is_decided_in_this_method": false}, "notes_on_the_results": {"notes": ["The remaining notes are on the crystal's structure and ground state.", "The magnetic order is in doubt, since the runs that ranked the orders may have filled the orbitals differently.", "In its magnetic order, a distortion strains the crystal by up to 0.8%, which is averaged out in the structure that is given."]}, "run_times": {"this_property": ["HSE06 single point with band energies (10 atoms, 36 k-points, bands at 6 k-points, spin-polarised): 26 s on 16 vCPUs (Intel Xeon)."]}}